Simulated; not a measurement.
{"formula": "PbBPO5", "space_group": "P3_121", "property": "piezoelectric response", "method": {"name": "r²SCAN, from the Berry phases and stresses of strained cells, the Born charges and the vibrations at Γ, at 0 K", "program": "dft", "known_error": "In our tests of r²SCAN on three crystals like wurtzite, d₃₃ was 2 to 20% from the measured one, and a soft crystal's coefficients, or those whose electrons' and atoms' parts largely cancel, can be much further off."}, "notes": ["The values leave out spin–orbit coupling.", "The remaining notes are on the crystal's structure and ground state.", "The gap in r²SCAN is typically 20 to 30% too narrow, by our tests.", "With spin–orbit coupling a gap in r²SCAN is usually too narrow, so it needn't be nearer the real one than the gap without."], "caution": "Some of these results are doubtful; see the notes after them.", "structure": {"cell": {"a": 6.929, "c": 6.875}, "sites": [["Pb", "3a", 0.3897, 0, "1/3"], ["B", "3a", 0.902, 0, "1/3"], ["P", "3b", 0.4009, 0, "5/6"], ["O", "3b", 0.9564, 0, "5/6"], ["O", "6c", 0.1381, 0.5824, 0.3102], ["O", "6c", 0.1473, 0.3328, 0.0396]], "relaxed_in": "r²SCAN", "starting_structure": "a calculated one from the Materials Project"}, "values": {"largest_longitudinal_e_C_per_m2": null, "largest_longitudinal_d_pC_per_N": null, "largest_shear_d_pC_per_N": null, "size_of_hydrostatic_d_pC_per_N": null, "largest_longitudinal_g_mV_m_per_N": null, "largest_thickness_coupling_k2_percent": null, "largest_shear_thickness_coupling_k2_percent": null, "largest_clamped_film_e31f_C_per_m2": null, "largest_harvesting_figure_GPa": null, "e_C_per_m2": null, "d_pC_per_N": null}, "ground_state": {"method": "r²SCAN", "program": "dft", "energy_above_hull_meV_per_atom": 0, "magnetic_order": "none"}, "notes_on_the_results": {"notes": ["No reliable coefficients were found. A vibration at Γ is imaginary, at 33i cm⁻¹, so in r²SCAN the crystal would distort, unless zero-point motion or heat holds it. The response to a strain is given only at a minimum. That vibration's kinetic energy is 82% O and 14% Pb. Moving the atoms along the vibration at 33i cm⁻¹ would lower the space group to P3_1."]}, "run_times": {"this_property": ["r²SCAN DFPT Γ-point phonons, permittivity and Born charges with their ground state (24 atoms, 48 k-points, further k-points of its own for the field's response): 48 s on 16 vCPUs (AMD EPYC)."]}}